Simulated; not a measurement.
{"formula": "MnNi3", "space_group": "Pmmn", "property": "plasma frequency and Fermi velocity", "method": {"name": "r²SCAN", "program": "The DFT code and BoltzTraP2 26.3.1", "known_error": "In our tests on 28 metals, its plasma frequencies missed the measured ones by 13% in the median and were mostly too high, most of all in the magnets Fe and FeSn, at 1.7 and 2.6 times the measured."}, "notes": ["BoltzTraP2 interpolated the bands from 2508 irreducible k-points. The sums over the Fermi surface are at 300 K, without spin–orbit coupling. The plasma frequency is Drude's, unscreened. All electrons are taken to have one mean free path λ, which isn't calculated. Correlations that make electrons heavier are left out.", "These are the figures of the magnetic order that is given, and can change much with that order.", "The remaining notes are on the crystal's structure and ground state.", "r²SCAN can give a metal moments that are too large, or that the real one lacks, and can choose the wrong order."], "structure": {"origin_choice": 2, "cell": {"a": 4.087, "b": 5.049, "c": 4.361}, "sites": [["Mn", "2a", 0.25, 0.25, 0.1646], ["Ni", "2b", 0.25, 0.75, 0.1842], ["Ni", "4e", 0.25, 0.0017, 0.6666]], "relaxed_in": "r²SCAN", "starting_structure": "a calculated one from the Alexandria database"}, "values": {"plasma_frequency_eV": 5.16, "rms_fermi_velocity_1e5_m_per_s": 3.98, "resistivity_times_mean_free_path_1e-16_ohm_m2": 9.86, "lowest_plasma_frequency_eV": 4.99, "highest_plasma_frequency_eV": 5.37, "resistivity_times_mean_free_path_along_best_axis_1e-16_ohm_m2": 8.93, "resistivity_times_mean_free_path_along_worst_axis_1e-16_ohm_m2": 10.5, "spin_polarisation_of_current_percent": 65}, "ground_state": {"method": "r²SCAN", "program": "dft", "energy_above_hull_meV_per_atom": 72, "magnetic_order": "ferromagnetic"}, "notes_on_the_results": {"notes": ["The plasma frequency is 5.37 eV along b, 5.12 along c and 4.99 along a, with a root mean square of 5.16.", "The resistivity times λ is 8.93 × 10⁻¹⁶ Ω m² along b, 10.3 along a and 10.5 along c, with a harmonic mean of 9.86.", "The mean plasma frequency is 4.70 eV for the majority spin and 2.15 eV for the minority spin, which add in squares. In these sums the two spins have 0.16 and 0.57 states per eV and atom, with root-mean-square velocities of 7.76 and 1.87 × 10⁵ m/s. With one relaxation time, the current's spin polarisation is 65%, in favour of the majority spin.", "The remaining notes are on the crystal's structure and ground state.", "The crystal lies 72 meV per atom above another structure of this formula, a measured one (COD 1523338) in space group Pm-3m."]}, "run_times": {"this_property": ["r²SCAN single point with band energies, 14 runs (8 atoms, 960 k-points, spin-polarised): from 13 s (bands at 317 k-points) to 29 s (bands at 320 k-points) on 16 vCPUs (AMD EPYC), summing to 5.1 min.", "BoltzTraP2, band interpolation and Boltzmann transport, 4 runs (8 atoms): from 29 s (15 bands, 144 irreducible k-points) to 70 s (18 bands, 2,508 irreducible k-points) on 4 vCPUs (AMD EPYC), summing to 2.8 min.", "Together these used 92 vCPU-minutes."]}}